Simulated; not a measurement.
{"formula": "ZnFe(PO4)2", "space_group": "P2_1/m", "property": "Bader charges", "method": {"name": "r²SCAN+U (U = 2.5 eV on Fe), with Bader's analysis of the density", "program": "our DFT code", "known_error": "In our tests on over 100 crystals, our DFT code's and VASP's mean charges of an element differed by 0.01 e in the median, and by about 0.3 e at most, in perchlorates, where our DFT code's match a calculation with all the electrons."}, "notes": ["A Bader charge is not an oxidation state: in a salt it's usually smaller, and in an alloy it also counts how the atoms share the space.", "Our own script averages the atoms' charges, and gives any maximum of the density on a bond between two like atoms of a non-metal or metalloid to those atoms.", "Electrons between the atoms, as in an electride, count as an atom's unless the density has a maximum there.", "The remaining notes are on the crystal's structure and ground state.", "r²SCAN+U can choose the wrong magnetic order, or give one to a crystal that really has none."], "caution": "The crystal's structure or ground state is in some doubt; see the notes after the results.", "values": {"mean_charges_e": {"Zn": 1.52, "Fe": 2.04, "P": 3.87, "O": -1.41}, "mean_basin_volumes_Å3": {"Zn": 8.8, "Fe": 7.7, "P": 2.8, "O": 14.3}}, "structure": {"cell": {"a": 4.802, "b": 5.834, "c": 9.756, "beta": 90.25}, "sites": [["Zn", "2e", 0.0822, 0.25, 0.2188], ["Fe", "2e", 0.4352, 0.25, 0.7219], ["P", "2e", 0.6031, 0.25, 0.407], ["P", "2e", 0.8819, 0.25, 0.9059], ["O", "2e", 0.1935, 0.25, 0.8772], ["O", "2e", 0.2898, 0.25, 0.3889], ["O", "2e", 0.6672, 0.25, 0.5612], ["O", "2e", 0.8397, 0.25, 0.0596], ["O", "4f", 0.2725, 0.5478, 0.166], ["O", "4f", 0.2548, 0.541, 0.6629]], "relaxed_in": "r²SCAN+U (U = 2.5 eV on Fe)", "starting_structure": "a calculated one from the Alexandria database"}, "ground_state": {"method": "r²SCAN+U", "program": "our DFT code", "energy_above_hull_meV_per_atom": 101, "magnetic_order": "ferromagnetic"}, "notes_on_the_results": {"notes": ["The remaining notes are on the crystal's structure and ground state.", "The ground state's Fermi level lies about 0.4 eV below a gap of about 2.1 eV, with 2 holes between them for every 24 atoms.", "The crystal comes out as a metal with its U, which suits insulators: a U favours moments, and an order of charges or orbitals that would open a gap can be missed."]}, "run_times": {"this_property": ["Our DFT code, r²SCAN+U single point with Bader charges (24 atoms, 576 k-points, spin-polarised): 2.2 min on 16 vCPUs (AMD EPYC)."]}}